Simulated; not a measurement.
{"material": "A monolayer of Al₂Se₂Te (Se–Al–Te–Al–Se from the bottom), of α-In₂Se₃'s type", "series": ["Monolayers of α-In₂Se₃'s type, with Se–X–Te–X–Se from the bottom: the element X changes", "Monolayers of α-In₂Se₃'s type, with Se–Al–X–Al–Se from the bottom: the element X changes", "Monolayers of α-In₂Se₃'s type, with Se–Al–Te–X–Se from the bottom: the element X changes", "Monolayers of α-In₂Se₃'s type, with Se–Al–Te–Al–X from the bottom: the element X changes"], "method": "Plane-wave PAW DFT in VASP, with static nuclei and a dipole correction, for a free-standing layer. It's relaxed in r²SCAN+rVV10 at 500 eV and 9×9 k-points, and everything is relaxed again in each of r²SCAN, PBEsol and LDA. In r²SCAN+rVV10, r²SCAN, PBEsol and LDA, in which some of its forms have small gaps, the energies of its path and forms are instead from single points on those structures, with 18×18 k-points. The search's forms have no such points. The polar form's lattice is relaxed. HSE06 gives single points on the r²SCAN+rVV10 structures, at 350 eV and 9×9 k-points. Levels are generalised Kohn–Sham ones, on the mesh and the lines of symmetry, or for HSE06 on its mesh and at the main method's edges and valleys. Spin–orbit coupling is left out unless it's named, and starts with spin were tried in r²SCAN+rVV10. The layer's type of structure is assumed, and it may never have been made in that form. The polar form is tested by shaking it and relaxing it again without symmetry, in one cell. A reversal is the same in every cell, on the polar form's lattice. Its path is a climbing-image elastic band without symmetry, by way of the lowest of several forms that lie midway between the polarities. Any other of those that lies under that band's top gets a band too, and the lowest top, to within 1%, is the barrier. It's tested for a lower way beside it, by its curvatures or, if it's a midway form, by a shake. HSE06's barrier is only the highest of its energies at the summits and wells of r²SCAN+rVV10's path, and not its own saddle's. Real layers switch by nuclei and moving walls, so the barrier gives no coercive field or Curie temperature. The FFT grids are set by hand, so that compared runs share them, and VASP warns wherever one is under its accurate size.", "definitions": "The cell is hexagonal, with 5 atoms. In the polar form the planes are stacked as AbBcA from the bottom, so that the lower metal is fourfold and the upper one sixfold, and reversal swaps those. The polar shift is the middle anion's height over the metals' mean. A metal counts as sixfold if its second distance to that anion is under 1.38 times its first, unless both metals' are over 1.3 times and they have slid over 0.3 of the lattice constant from the stacking AbCaB. The potential's step is the electrostatic potential in the vacuum above less that below, and so is positive where the dipole points up. An electron's vacuum level is that much higher below than above. The polarisation is the dipole per area, which is ε₀ times the step. The barrier is the top of the path over the polar form, with that form's lattice held.", "known_errors": ["Against measurements, r²SCAN+rVV10's mean absolute error, as a share of their mean, is 0.4% for lattice constants (16 values; 8% in changes between like cases, with 15 of 16 the right way; mark met); 21% for polar displacements in the types of NbOI₂ and CuInP₂S₆ (8 values, mostly too low; 33% in changes between like cases, with 5 of 5 the right way; mark missed); 5% for the metals' pairing in NbOI₂'s type (3 values, mostly too high; 16% in changes between like cases, with 3 of 3 the right way; mark met); and it's right on whether one cell is polar, antipolar or centred for 17 of 17 compounds (mark met). The marks are our own, and were set beforehand. Nearly all those measurements are of bulk crystals, and some at room temperature. They don't include the lattices of SnS, SnSe, GeS or GeSe, on which the methods differ far more.", "Polarisations and barriers weren't checked against measurements. In an early sample of these monolayers, r²SCAN+rVV10's barriers differ from the RPA's by 4.6% (4 cases, mostly above, and 8% at worst). A barrier depends steeply on the lattice. Repeats with other shakes and four times the search found no lower form, and moved the relaxed barriers by up to 0.2 meV a cell in SnS, GeSe and In₂Se₃, and 2.5 meV (0.9%) in CuInP₂S₆.", "In an early sample, Quantum ESPRESSO differs from VASP by 0.1% (2 cases, mostly below, and 0.8% at worst) in the polarisation, and 3.0% (2 cases, and 47% at worst) in the barrier. Each such percentage is the sum of the differences' sizes over the sum of the values'. A later case can differ by more than the sample's worst.", "Band edges and gaps weren't checked against measurements. These methods' gaps, HSE06's included, are usually under a free layer's quasiparticle gap."], "doubts": ["Some of these results are doubtful; see the notes after them."], "verdict": {"r²SCAN+rVV10": "The polar form is a local minimum.", "r²SCAN": "The polar form is a local minimum.", "PBEsol": "The polar form is a local minimum.", "LDA": "The polar form is a local minimum.", "methods_agree_on_whether_it_has_a_stable_polar_form": "yes", "lower_forms": "Another form, listed below or met on the path of reversal, lies under it by at least 15 meV a cell in r²SCAN+rVV10, 15 meV a cell in r²SCAN, 124 meV a cell in PBEsol and 122 meV a cell in LDA."}, "form_relaxed_from_a_polar_start": {"r²SCAN+rVV10": {"lattice_A": [3.839], "thickness_A": 6.55, "polar_shift_A": 0.376}, "r²SCAN": {"lattice_A": [3.852], "thickness_A": 6.54, "polar_shift_A": 0.378}, "PBEsol": {"lattice_A": [3.826], "thickness_A": 6.58, "polar_shift_A": 0.392}, "LDA": {"lattice_A": [3.8], "thickness_A": 6.54, "polar_shift_A": 0.388}, "r²SCAN+rVV10_bonds_A": ["Al: 3 Se at 2.47, 1 Te at 2.52", "Al: 3 Se at 2.51, 3 Te at 2.84"], "polarisation_pC_per_m": {"r²SCAN+rVV10": -15.14, "r²SCAN": -15.12, "PBEsol": -13.61, "LDA": -13.77, "HSE06": -15.21}, "potential's_step_V": {"r²SCAN+rVV10": -1.71, "r²SCAN": -1.707, "PBEsol": -1.538, "LDA": -1.555, "HSE06": -1.718}, "gap_eV": {"r²SCAN+rVV10": 0.787, "r²SCAN": 0.834, "PBEsol": 0.475, "PBEsol with spin–orbit coupling": 0.204, "LDA": 0.423, "HSE06": 1.088}, "valence_and_conduction_edges_against_the_vacuum_above_eV": {"r²SCAN+rVV10": [-5.741, -4.954], "r²SCAN": [-5.76, -4.926], "PBEsol": [-5.449, -4.974], "PBEsol with spin–orbit coupling": [-5.168, -4.964], "LDA": [-5.607, -5.184], "HSE06": [-5.928, -4.84]}, "their_places": {"r²SCAN+rVV10": ["Γ", "M"], "PBEsol with spin–orbit coupling": ["Γ", "M"], "HSE06": ["Γ", "M"]}}, "other_forms'_energies_on_that_lattice_meV_per_cell": {"with sixfold metals and the middle anion centred (AbCaB)": {"r²SCAN+rVV10": 88.32, "r²SCAN": 130.44, "PBEsol": -70.63, "LDA": -71.3, "HSE06": 113.57}, "with sixfold metals and the middle anion off-centre": {"r²SCAN+rVV10": 18.64, "r²SCAN": 48.54, "PBEsol": -99.14, "LDA": -98.23}, "polar, but stacked as AbBaC": {"r²SCAN+rVV10": -15.13, "r²SCAN": -15.35, "PBEsol": -11.95, "LDA": -12.04}}, "other_forms'_energies_on_their_own_lattices_meV_per_cell": {"with sixfold metals and the middle anion centred (AbCaB)": {"r²SCAN+rVV10": 46.46, "r²SCAN": 84.53, "PBEsol": -116.25, "LDA": -115.66}, "with sixfold metals and the middle anion off-centre": {"r²SCAN+rVV10": -5.8, "r²SCAN": 22.55, "PBEsol": -123.79, "LDA": -121.85}, "polar, but stacked as AbBaC": {"r²SCAN+rVV10": -15.2, "r²SCAN": -15.41, "PBEsol": -12.05, "LDA": -12.16}}, "reversal_with_the_lattice_held": {"barrier_meV_per_cell": {"r²SCAN+rVV10": 66.76, "r²SCAN": 80.38, "PBEsol": 29.17, "LDA": 29.49, "HSE06": 58.91}, "deeper_well": "In PBEsol and LDA this path passes through a deeper well, out of which the climb is greater than the barrier.", "methods_agree_that_the_top_is_above_the_polar_form": "yes", "route": {"r²SCAN+rVV10": "By the form with sixfold metals and the middle anion off-centre, with a top on each side of that.", "r²SCAN": "By the form with sixfold metals and the middle anion off-centre, with a top on each side of that.", "PBEsol": "By the form with sixfold metals and the middle anion off-centre, with a top on each side of that.", "LDA": "By the form with sixfold metals and the middle anion off-centre, with a top on each side of that."}, "r²SCAN+rVV10_path": {"note": "The second half is the first one's image.", "distance_over_all_atoms_A": [0.0, 0.3, 0.61, 0.93, 1.25, 1.51, 1.91, 2.19, 2.51], "energy_meV_per_cell": [0.0, 7.2, 24.3, 44.6, 61.9, 66.8, 52.0, 31.1, 18.6], "polar_shift_A": [0.38, 0.37, 0.35, 0.31, 0.26, 0.21, 0.12, 0.06, 0.0], "potential's_step_V": [-1.71, -1.7, -1.62, -1.46, -1.27, -1.06, -0.64, -0.36, 0.0], "bonds_at_the_top_A": ["Al: 3 Se at 2.47, 1 Te at 2.56, 1 Te at 3.71", "Al: 1 Se at 2.45, 2 Se at 2.53, 1 Te at 2.79, 1 Te at 2.80, 1 Te at 3.18"], "largest_force_left_at_the_top_eV_per_A": 0.015}}, "other_forms_in_larger_cells": {"search": "The learned potential PET-MAD relaxed 96 shaken starts in cells of 1×1, 2×1, 1×2, 3×1 and 2×2, on the polar form's lattice. r²SCAN+rVV10 then roughly relaxed its lowest other forms, which can lead back to one that is listed above.", "r²SCAN+rVV10": [{"cell": "1×2", "energy_over_the_polar_form_meV_per_cell": 36.0, "space_group_within_0.1_A": "C2", "size_of_its_step_V": 0.0, "thickness_A": 6.32}, {"cell": "1×1", "energy_over_the_polar_form_meV_per_cell": 19.0, "space_group_within_0.1_A": "C2", "size_of_its_step_V": 0.01, "thickness_A": 6.26}]}, "r²SCAN+rVV10_structure_relaxed_from_a_polar_start": {"cell_A": [[3.3248, -1.9196, 0.0], [3.3248, 1.9196, 0.0], [0.0, 0.0, 21.0]], "fractional_positions": {"Se": "0.0000 0.0000 0.3440; 0.0000 0.0000 0.6560", "Al": "0.3333 0.3333 0.3955; 0.6667 0.6667 0.5998", "Te": "0.3333 0.3333 0.5156"}}, "notes_on_the_results": {"doubts": ["In r²SCAN+rVV10, PBEsol and LDA the gap closes with no polar shift or at the top, so those energies depend more on the k-mesh."]}, "run_times": ["r²SCAN+rVV10 relaxation in VASP, 6 runs (5 atoms): 88 to 316 s each on 8 vCPUs (AMD EPYC, Intel Xeon).", "r²SCAN+rVV10 single point and bands in VASP (5 atoms): 88 s on 16 vCPUs (Intel Xeon).", "r²SCAN+rVV10 relaxation in VASP, 11 runs (5 to 10 atoms): 183 to 1,242 s each on 16 vCPUs (AMD EPYC, Intel Xeon).", "r²SCAN+rVV10 elastic band in VASP (5 atoms): 1,335 s on 32 vCPUs (AMD EPYC).", "r²SCAN+rVV10 single points in VASP, 6 runs (5 to 10 atoms): 45 to 81 s each on 16 vCPUs (AMD EPYC, Intel Xeon).", "r²SCAN+rVV10 single points in VASP, 14 runs (5 atoms): 50 to 128 s each on 32 vCPUs (AMD EPYC, Intel Xeon).", "r²SCAN relaxation in VASP, 5 runs (5 atoms): 94 to 233 s each on 8 vCPUs (AMD EPYC).", "r²SCAN single point and bands in VASP (5 atoms): 85 s on 16 vCPUs (AMD EPYC).", "r²SCAN relaxation in VASP, 9 runs (5 atoms): 257 to 780 s each on 16 vCPUs (AMD EPYC, Intel Xeon).", "r²SCAN elastic band in VASP (5 atoms): 721 s on 32 vCPUs (AMD EPYC).", "r²SCAN single points in VASP, 5 runs (5 atoms): 38 to 43 s each on 16 vCPUs (AMD EPYC, Intel Xeon).", "r²SCAN single points in VASP, 14 runs (5 atoms): 44 to 143 s each on 32 vCPUs (AMD EPYC, Intel Xeon).", "PBEsol relaxation in VASP, 15 runs (5 atoms): 45 to 662 s each on 8 vCPUs (AMD EPYC, Intel Xeon).", "PBEsol single point and bands in VASP (5 atoms): 31 s on 8 vCPUs (AMD EPYC).", "PBEsol single point and bands with spin–orbit coupling in VASP (5 atoms): 147 s on 16 vCPUs (AMD EPYC).", "PBEsol elastic band in VASP (5 atoms): 667 s on 32 vCPUs (AMD EPYC).", "PBEsol single points in VASP, 5 runs (5 atoms): 19 to 40 s each on 8 vCPUs (AMD EPYC, Intel Xeon).", "PBEsol single points in VASP, 14 runs (5 atoms): 34 to 186 s each on 16 vCPUs (AMD EPYC, Intel Xeon).", "LDA relaxation in VASP, 15 runs (5 atoms): 35 to 606 s each on 8 vCPUs (AMD EPYC).", "LDA single point and bands in VASP (5 atoms): 39 s on 8 vCPUs (AMD EPYC).", "LDA elastic band in VASP (5 atoms): 647 s on 32 vCPUs (AMD EPYC).", "LDA single points in VASP, 5 runs (5 atoms): 19 to 39 s each on 8 vCPUs (AMD EPYC, Intel Xeon).", "LDA single points in VASP, 14 runs (5 atoms): 30 to 220 s each on 16 vCPUs (AMD EPYC, Intel Xeon).", "HSE06 single point in VASP, 4 runs (5 atoms): 206 to 692 s each on 32 vCPUs (AMD EPYC, Intel Xeon).", "r²SCAN+rVV10 single points with spin in VASP (5 atoms): 353 s on 16 vCPUs (AMD EPYC).", "r²SCAN+rVV10 single points with spin in VASP (5 atoms): 196 s on 8 vCPUs (AMD EPYC).", "a search for other forms with the learned potential PET-MAD (20 atoms): 124 s on 16 vCPUs (Intel Xeon).", "r²SCAN+rVV10 single points in VASP (5 atoms): 35 s on 8 vCPUs (AMD EPYC)."]}